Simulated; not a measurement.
{"formula": "Cu2NiO4", "space_group": "I4_1/a", "property": "relaxed structure and formation energy", "method": {"name": "r²SCAN+U (U = 2.4 eV on Ni)", "program": "dft", "known_error": "On oxides and halides with a U in our tests, it missed measured formation enthalpies by 0.03 eV per atom and volumes by 1% on average. Its competing phases and elements may have used any of our builds. Put on one zero, their energies agreed within 0.13 meV per atom in nine of ten, but about one magnetic run in fifty ended in another state."}, "notes": ["A learned potential took the relaxation's first steps, and DFT finished it. No distortion of lower symmetry was looked for, except any that an order of spins or orbitals brings, so the crystal may be unstable against one.", "The hull is built from a list of measured and predicted phases of these elements, in the same method. Most of those were relaxed by a learned potential and then loosely by DFT, which in a few left the potential's cell as it was.", "The energies of the metals with a U, and of O₂, F₂ and Cl₂, each have a shift that is fitted to measured formation enthalpies.", "The formation energy is relative to fcc Cu, Ni's fitted energy and O₂'s fitted energy.", "The relaxed crystal is itself among the listed phases, one from the Materials Project.", "r²SCAN binds monovalent Cu in oxides too weakly against divalent Cu and the metal, by about 0.1 eV for each Cu atom in our test against measurement. So it makes Cu₂O unstable against CuO and Cu, though the real one is stable.", "In our tests on oxides of divalent Mn or Ni, the gap in r²SCAN with a U was mostly too narrow, by up to 1.8 eV.", "r²SCAN+U can choose the wrong magnetic order, or give one to a crystal that really has none."], "caution": "Some of these results are doubtful; see the notes after them.", "structure": {"origin_choice": 2, "cell": {"a": 5.286, "c": 9.634}, "sites": [["Cu", "8c", 0, 0, 0], ["Ni", "4b", 0, 0.25, 0.625], ["O", "16f", 0.1758, 0.0471, 0.8383]], "relaxed_in": "r²SCAN+U (U = 2.4 eV on Ni)", "before_relaxation": {"source": "a calculated one from the Materials Project", "space_group": "I4_1/a", "origin_choice": 2, "cell": {"a": 5.323, "c": 9.864}, "sites": [["Cu", "8c", 0, 0, 0], ["Ni", "4b", 0, 0.25, 0.625], ["O", "16f", 0.1846, 0.0476, 0.8415]]}}, "values": {"formation_energy_eV_per_atom": -0.782, "energy_above_hull_meV_per_atom": 76, "band_gap_eV": 0.75, "gap_is_direct": false, "least_direct_gap_eV": 0.96, "density_g_per_cm3": 6.16, "volume_Å3_per_atom": 9.62, "magnetic_order": "antiferromagnetic", "kind_of_order_is_decided_in_this_method": true, "net_moment_μB_per_formula_unit": 0.0, "dimensions_of_bonding": 3, "is_polar": false, "nearest_neighbours_Å": {"Cu–O": 1.83, "Ni–O": 2.05}, "neighbours": {"Cu": "4 O at 1.83 Å and 2 Cu at 2.64 Å [CuO₄ square, angles 86 to 94°]", "Ni": "8 O (4 at 2.05 and 4 at 2.50 Å)", "O": "2 Cu at 1.83 Å (113° apart) and 2 Ni at 2.05 and 2.50 Å"}, "shortest_distances_of_other_pairs_Å": {"Cu–Ni": 3.19, "Ni–Ni": 3.58}, "lowest_mixture_of_other_formulas": [{"formula": "Cu3O4", "space_group": "P2_1/c", "share_of_atoms": 0.667, "formation_energy_eV_per_atom": -0.753, "structure_is_by_analogy": true}, {"formula": "Ni7O8", "space_group": "Fm-3m", "share_of_atoms": 0.306, "formation_energy_eV_per_atom": -1.166, "structure_is_from": "our own calculations"}, {"formula": "O2", "share_of_atoms": 0.027}], "energy_above_that_mixture_meV_per_atom": 76}, "notes_on_the_results": {"notes": ["Through its 4 O, Cu shares edges with 2 Ni, and corners with 4 Cu (Cu–O–Cu 113°) and 4 Ni. Through its 8 O, Ni shares edges with 4 Cu and 4 Ni, and corners with 8 Cu.", "Another structure of this formula, one from the Materials Project in space group C2/c, lies 1 meV per atom below the crystal, which counts as a tie, and has nearly the same volume.", "Occupations of the d shells' natural orbitals, out of 1 for each spin, with U = 2.4 eV on Ni: Ni, majority 1.00, 0.99 × 3, 0.98 and minority 0.99 × 3, 0.18, 0.09.", "The band gap is indirect, from the zone-boundary point k = (0.5, 0.5, 0) to Γ. The least direct gap lies at a point near k = (0.26, 0.28, 0). Here k is in the reciprocal axes of the conventional cell."]}, "run_times": {"relaxation_and_ground_state": ["The learned potential PET-OMat, first guess at the structure, which DFT may not use (14 atoms): 11 s on 4 vCPUs (AMD EPYC).", "r²SCAN+U single point, 5 runs (14 atoms): from 8 s (128 k-points, light settings) to 18 s (128 k-points, spin-polarised, light settings) on 4 vCPUs (AMD EPYC), summing to 59 s.", "r²SCAN+U single point, 7 runs (spin-polarised): from 11 s (14 atoms, 300 k-points) to 23 s (28 atoms, 64 k-points, light settings) on 16 vCPUs (AMD EPYC), summing to 1.9 min.", "r²SCAN+U search for the lowest filling of the orbitals (14 atoms, 16 k-points, spin-polarised, light settings): 43 s on 4 vCPUs (AMD EPYC).", "r²SCAN+U relaxation (14 atoms, 128 k-points, spin-polarised, 6 steps): 12 s on 16 vCPUs (AMD EPYC).", "r²SCAN+U single point with band energies, 3 runs (14 atoms, 300 k-points, spin-polarised): from 14 s (bands at 15 k-points) to 32 s (bands at 127 k-points) on 16 vCPUs (AMD EPYC), summing to 66 s.", "Together these used 59 vCPU-minutes."]}}